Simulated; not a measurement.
{"formula": "Ni2(O3)(SO4)", "space_group": "Pmn2_1", "property": "band gap", "method": {"name": "HSE06, without phonons or spin–orbit coupling", "program": "dft", "known_error": "In our tests on 44 magnetic insulators of 3d metals, HSE06 missed the measured gap, mostly an edge of absorption, by 0.7 eV on average, and was usually too wide."}, "notes": ["Whether the gap is direct is judged in the zone of the magnetic cell, which is twice as large as the crystal's primitive cell and folds its bands.", "Excitations within a partly filled d shell can absorb light far below this gap.", "The remaining notes are on the crystal's structure and ground state.", "r²SCAN+U can choose the wrong magnetic order, or give one to a crystal that really has none."], "values": {"band_gap_eV": 4.05, "gap_type": "indirect", "least_direct_gap_eV": 4.22, "sizes_of_the_largest_moments_within_atomic_spheres_μB": {"Ni": 1.7}}, "structure": {"cell": {"a": 8.008, "b": 6.266, "c": 4.122}, "sites": [["Ni", "4b", 0.1944, 0.1721, 0], ["S", "2a", 0, 0.5928, 0.1722], ["O", "2a", 0, 0.0022, 0.4001], ["O", "2a", 0, 0.3707, 1.0143], ["O", "2a", 0, 0.7576, 0.9254], ["O", "4b", 0.1526, 0.596, 0.3716], ["O", "4b", 0.1546, 0.1009, 0.5102]], "relaxed_in": "r²SCAN+U (U = 2.4 eV on Ni)", "starting_structure": "a calculated one from the Open Quantum Materials Database"}, "ground_state": {"method": "r²SCAN+U", "program": "dft", "energy_above_hull_meV_per_atom": 243, "band_gap_eV": 2.68, "magnetic_order": "antiferromagnetic"}, "run_times": {"this_property": ["HSE06 single point with band energies (40 atoms, 3×3×3 k-mesh, bands at 9 k-points, spin-polarised): 2.4 min on 32 vCPUs (AMD EPYC)."]}}